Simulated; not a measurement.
{"formula": "YHfCu6", "space_group": "Pmm2", "property": "optical response and colour of a metal", "method": {"name": "r²SCAN", "program": "dft", "known_error": "In our tests on 21 metals, its reflectance near 633 nm missed the measured one by 4 percentage points in the median, but by 19 to 28 in copper, TiN and AuAl₂, and in an earlier test by 38 in VN."}, "notes": ["The spectrum is that of independent particles, without local fields or spin–orbit coupling. The free electrons' damping isn't calculated, but taken as 0.1 eV. The transitions between bands are smeared by 0.1 eV, and their lifetimes, which would smooth peaks and dips, are left out.", "A reflectance is a flat surface's at normal incidence, and the colour is that of its mirror reflection in daylight. They and ε are means over polarisations. The film is free-standing and has that mean ε, and the sunlight is AM1.5G. The sphere is far smaller than the wavelength, and a value for a range is a mean over photon energy.", "r²SCAN puts the filled d bands of Cu too high, so any transitions from them begin too low, in a true metal by some tenths of an eV.", "The lowest plasmon is taken as the first energy at which ε₁ rises through zero with an ε₂ under 2, or under 5 if that zero is sharp. The strongest peak of energy loss can lie far higher. Over 8 eV ε₁ often grazes zero, so the plasmon can be many eV wide, and another zero could have counted. Its energy hasn't been tested against measurement."], "structure": {"cell": {"a": 4.364, "b": 5.786, "c": 4.751}, "sites": [["Y", "1a", 0, 0, 0], ["Hf", "1d", 0.5, 0.5, 0.2954], ["Cu", "1b", 0, 0.5, 0.9599], ["Cu", "1c", 0.5, 0, 0.4083], ["Cu", "2g", 0, 0.2754, 0.4948], ["Cu", "2h", 0.5, 0.2834, 0.7944]], "relaxed_in": "r²SCAN", "starting_structure": "a calculated one from the Open Quantum Materials Database"}, "values": {"unscreened_plasma_energy_of_free_electrons_eV": 4.1, "least_unscreened_plasma_energy_over_polarisations_eV": 3.41, "polarisation_of_plasmon_and_onset": "along b", "lowest_plasmon_eV": 13.64, "interband_onset_eV": null, "reflectance_percent": {"450 nm": 47, "550 nm": 53, "633 nm": 57, "650 nm": 57}, "permittivity_at_633_nm": {"ε1": -3.7, "ε2": 15}, "interband_ε2": {"0.5 eV": 91, "0.75 eV": 49, "1 eV": 33, "1.25 eV": 24, "1.5 eV": 16, "2 eV": 14, "3 eV": 11, "5 eV": 8.6}, "plasmonic_quality_−ε1/ε2_at_633_nm": 0.25, "colour_CIELAB": {"L*": 78, "a*": 2, "b*": 6, "C*": 6}, "sunlight_absorbed_by_an_opaque_piece_percent": 38, "daylight_through_a_10_nm_film_percent": 31, "width_of_hyperbolic_range_eV": 0.0, "absorption_of_a_small_sphere_in_water_um2_per_um3": {"400 to 700 nm": 21, "700 to 1350 nm": 5.7}, "mean_interband_ε2_from_800_to_2500_nm": 37}, "ground_state": {"method": "r²SCAN", "program": "dft", "energy_above_hull_meV_per_atom": 64, "magnetic_order": "none"}, "notes_on_the_results": {"notes": ["The free electrons' plasma energy is 4.10 eV (4.1 along a, 4.7 along b and 3.4 along c). The plasmon is given for light polarised along b, where the crystal conducts best. That polarisation's ε₁ first rises through zero at 3.37 eV, but with an ε₂ of 7.1 that is too damped to count as a plasmon. The lowest zero that is sharp, or has little loss, is the plasmon at 13.64 eV.", "For light polarised along b, the ε₂ of the transitions between bands is already over 1 at 0.3 eV, the lowest energy that is looked at, so no onset is given. A clear window, in which it stays under 1 just above the plasmon, is looked for only where the plasmon lies under 5 eV.", "At 633 nm, by axis, ε is 0.67 + 12i along a, −11 + 10i along b and −0.66 + 22i along c. Depending on the polarisation, it reflects 44% along a, 70% along b and 56% along c, a contrast of 26 points.", "The absorption of a small sphere of it in water has no strong, clear peak between 0.5 and 5 eV, but rises to 56 μm² per μm³ by 5 eV. The sphere's plasmon needs ε₁ near −3.5 and a small ε₂.", "From 1.90 eV to 4.98 eV, ε₁ is negative for one polarisation and positive for another, and that is the widest of several such stretches. But to count as hyperbolic it has to be larger in size than ε₂ in both, and no such range is 0.05 eV wide. Within that stretch it comes nearest at 2.44 eV, where ε is 2.7 + 12i along a, −3.4 + 7.0i along b and −3.3 + 19i along c."]}, "run_times": {"this_property": ["r²SCAN single point with independent-particle optics (8 atoms, 480 k-points, 240-point k-mesh for the optics, 124 bands, k·p interpolation between the k-points): 94 s on 4 vCPUs (AMD EPYC)."]}}